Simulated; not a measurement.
{"formula": "Bi6Ti3TeO18", "space_group": "P1", "property": "Seebeck coefficient against doping and temperature", "of": {"carriers": "electrons"}, "method": {"name": "Boltzmann equation at a constant relaxation time, on HSE06's bands with spin–orbit coupling, as our own script fitted them to its levels and r²SCAN's", "program": "The DFT code and BoltzTraP2 26.3.1", "known_error": "In our only tests with gaps over 1 eV in r²SCAN, on three oxides and TiCoSb, whose gaps reach 2.2 eV, it fell short of all 14 measured coefficients, typically by a third."}, "notes": ["BoltzTraP2 interpolated the bands from 483 k-points that symmetry leaves distinct, and misses further points near the edges by about 1 meV.", "Each mass is that of one parabolic band with as many electrons and the same conductivity or Seebeck coefficient.", "While one sign of carrier conducts, the coefficient depends on how the relaxation time changes with energy, and not on its length. The second set of values has scattering in proportion to the density of states, which in doped crystals missed measurements by more, nearly always falling short, and sometimes had the wrong sign.", "The highest power factor is sought among the dopings of 10¹⁷ to 10²¹ per cm³ that give the coefficient the carriers' own sign, and leave the Fermi level within 0.5 eV of the gap.", "Doping only moves the Fermi level in the static crystal's bands, which is crude at 10²¹ per cm³. Phonon drag and polarons are left out, and whether the crystal can be so doped or so heated isn't calculated."], "caution": "Some of these results are doubtful; see the notes after them.", "structure": {"cell": {"a": 5.355, "b": 5.39, "c": 13.001, "alpha": 90.06, "beta": 101.88, "gamma": 90.17}, "sites": [["Bi", "1a", 0, 0, 0], ["Bi", "1a", 0.069, 0.4882, 0.2043], ["Bi", "1a", 0.2771, 0.4822, 0.6084], ["Bi", "1a", 0.4698, 0.5054, 0.0008], ["Bi", "1a", 0.6044, -0.0001, 0.2019], ["Bi", "1a", 0.7654, 0.0079, 0.6141], ["Ti", "1a", 0.1909, 0.0474, 0.4177], ["Ti", "1a", 0.3586, 0.0377, 0.7761], ["Ti", "1a", 0.8703, 0.5439, 0.7802], ["Te", "1a", 0.6909, 0.5577, 0.4242], ["O", "1a", 0.0495, 0.0741, 0.2794], ["O", "1a", 0.0679, 0.281, 0.7287], ["O", "1a", 0.1135, 0.7778, 0.7322], ["O", "1a", 0.2752, 0.2644, 0.098], ["O", "1a", 0.287, 0.7645, 0.0971], ["O", "1a", 0.3372, 0.0809, 0.5824], ["O", "1a", 0.3895, 0.3635, 0.4119], ["O", "1a", 0.3886, 0.0427, 0.9122], ["O", "1a", 0.4837, 0.8557, 0.4077], ["O", "1a", 0.5686, 0.3401, 0.7514], ["O", "1a", 0.6441, 0.84, 0.7543], ["O", "1a", 0.6802, 0.5479, 0.2782], ["O", "1a", 0.6973, 0.5858, 0.5755], ["O", "1a", 0.7744, 0.2676, 0.0978], ["O", "1a", 0.7858, 0.7655, 0.0991], ["O", "1a", 0.9228, 0.287, 0.4628], ["O", "1a", 0.9734, 0.5407, 0.9157], ["O", "1a", 0.9861, 0.7785, 0.452]], "relaxed_in": "r²SCAN", "starting_structure": "a guess, made by putting other elements into another crystal's structure, and relaxing or resizing it with learned potentials"}, "values": {"net_doping_per_cm3": [1e+18, 1e+19, 1e+20, 1e+21], "seebeck_coefficient_microvolt_per_K": {"300 K": [-524, -330, -160, -18], "600 K": [-613, -415, -220, -40], "900 K": [-649, -450, -252, -66]}, "seebeck_coefficient_with_scattering_by_density_of_states_microvolt_per_K": {"300 K": [-444, -257, -118, 8], "600 K": [-563, -367, -184, 2], "900 K": [-608, -411, -216, -18]}, "seebeck_coefficient_by_axis_microvolt_per_K": {"best conducting": {"300 K": [-532, -338, -165, -17], "600 K": [-618, -420, -224, -38], "900 K": [-651, -453, -254, -63]}, "second": {"300 K": [-528, -333, -160, -18], "600 K": [-612, -415, -219, -40], "900 K": [-649, -450, -252, -66]}, "third": {"300 K": [-452, -257, -89, -34], "600 K": [-540, -343, -157, -83], "900 K": [-603, -406, -217, -115]}}, "conductivity_over_relaxation_time_1e18_per_ohm_m_s": {"300 K": [0.03, 0.3, 3.1, 28], "600 K": [0.032, 0.32, 3.2, 25], "900 K": [0.03, 0.3, 3.0, 22]}, "conductivity_over_relaxation_time_by_axis_1e18_per_ohm_m_s": {"best conducting": {"300 K": [0.043, 0.43, 4.8, 45], "600 K": [0.049, 0.49, 5.1, 40], "900 K": [0.047, 0.47, 4.7, 34]}, "second": {"300 K": [0.04, 0.4, 4.2, 37], "600 K": [0.043, 0.43, 4.4, 34], "900 K": [0.041, 0.41, 4.0, 29]}, "third": {"300 K": [0.0064, 0.06, 0.39, 1.1], "600 K": [0.0037, 0.036, 0.29, 1.3], "900 K": [0.0026, 0.026, 0.23, 1.3]}}, "fermi_level_above_the_conduction_band_bottom_eV": {"300 K": [-0.08, -0.02, 0.06, 0.31], "600 K": [-0.23, -0.11, 0.03, 0.29], "900 K": [-0.4, -0.22, -0.02, 0.26]}, "conductivity_mass_in_electron_masses": {"300 K": [0.95, 0.95, 0.9, 1.0], "600 K": [0.89, 0.89, 0.87, 1.1], "900 K": [0.94, 0.94, 0.95, 1.3]}, "seebeck_mass_in_electron_masses": {"300 K": [1.3, 1.3, 1.4, 0.58], "600 K": [1.3, 1.3, 1.2, 0.66], "900 K": [1.1, 1.1, 1.1, 0.75]}, "highest_power_factor_over_relaxation_time_1e10_W_per_m_K2_s": {"300 K": 8.7, "600 K": 17, "900 K": 22}, "doping_at_that_power_factor_per_cm3": {"300 K": 2e+20, "600 K": 2e+20, "900 K": 2e+20}, "seebeck_coefficient_at_that_power_factor_microvolt_per_K": {"300 K": -124, "600 K": -165, "900 K": -180}, "gap_of_these_bands_eV": 3.59}, "ground_state": {"method": "r²SCAN", "program": "dft", "energy_above_hull_meV_per_atom": 0, "magnetic_order": "none"}, "notes_on_the_results": {"notes": ["The bands are r²SCAN's, corrected by a fit to HSE06's own levels at 61 k-points. Near the edges the fit misses a point that is left out of it by about 27 meV, on average.", "The bands have a gap of 3.59 eV, against a gap of 2.84 eV in r²SCAN with spin–orbit coupling.", "Within 0.3 eV of their bottom, the conduction bands have minima at a point near k = (0, 0.01, 0.19) (2 valleys, in one spin–orbit branch) and at the zone-boundary point k = (0.5, −0.5, 0) (one valley, 0.09 eV higher). Here k is in the reciprocal axes of the conventional cell. Near the conduction band's bottom the fit misses one of HSE06's own levels by 99 meV, so a valley there may be only the fit's, and the electrons' masses and coefficients may be well off. Valleys with a barrier of under 15 meV between them count as one. Where the coupling parts the spins, a valley that is named for a point may lie beside it.", "The values without an axis are for grains of all orientations side by side. In so low a symmetry the axes are the conductivity's principal ones, which are found anew at each doping and temperature. It can conduct under 5% as well along the third as it does at best, so the coefficient there is of little use.", "The remaining notes are on the crystal's structure and ground state.", "Without spin–orbit coupling, a wide gap in r²SCAN of an oxide of Bi is typically within about 10% of the measured edge of absorption."]}, "run_times": {"this_property": ["r²SCAN+SOC single point with band energies, 13 runs (28 atoms, 30 k-points): from 67 s (bands at 30 k-points) to 3.3 min (bands at 54 k-points) on 16 vCPUs (Intel Xeon), summing to 29 min.", "Gaussian-process model of a hybrid's correction to the bands, 5 runs: 2 to 7 s each on 4 vCPUs (AMD EPYC), summing to 24 s.", "HSE06+SOC single point with band energies, 9 runs (28 atoms, 12 k-points, bands at 6 k-points, light settings): 2.5 to 6.0 min each on 32 vCPUs (Intel Xeon), summing to 38 min.", "BoltzTraP2, band interpolation and Boltzmann transport (28 atoms, 38 bands, 483 irreducible k-points): 47 s on 4 vCPUs (AMD EPYC).", "BoltzTraP2, band interpolation and search for valleys (28 atoms, 38 bands, 483 irreducible k-points): 29 s on 4 vCPUs (AMD EPYC).", "Together these used 28 vCPU-hours."]}}